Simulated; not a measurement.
{"formula": "KBiIn2Cl6", "space_group": "R3", "property": "refractive index and optical absorption", "method": {"name": "r²SCAN+rVV10 by independent particles, moved to HSE06's gap, without excitons, local fields, phonons or spin–orbit coupling", "program": "dft", "known_error": "In our tests on 54 crystals with direct gaps over 1.2 eV, it missed the refractive index measured below the gap by 3% on average, while Abbe numbers were about a quarter too high, and absorption near the edge was often only half the measured."}, "notes": ["If p, d or f levels of Bi form a band edge, spin–orbit coupling mixes them, which can brighten a weak or forbidden transition, though not one that parity forbids.", "The onsets share the error of HSE06's gap. In our tests on 56 compounds of Tl, Pb or Bi, HSE06 without spin–orbit coupling missed the measured gap by 0.5 eV on average, and was usually too wide.", "Coordinates of k are in the reciprocal axes of the conventional cell.", "The remaining notes are on the crystal's structure and ground state.", "Without spin–orbit coupling, the gap in r²SCAN+rVV10 of a compound of Pb, Bi or Po can be far wider than the real one, as it is in PbTe and Bi₂Te₃.", "With spin–orbit coupling a gap in r²SCAN+rVV10 is usually too narrow, so it needn't be nearer the real one than the gap without."], "caution": "Some of these results are doubtful; see the notes after them.", "values": {"refractive_index_at_long_wavelengths": 1.99, "electronic_permittivity": 3.97, "refractive_index_at_589_nm": 2.07, "refractive_index_at_589_nm_by_polarisation": {"across c": 2.08, "along c": 2.07}, "birefringence_at_long_wavelengths": 0.013, "birefringence_at_589_nm": 0.011, "abbe_number": 17, "onset_of_direct_absorption_at_1_per_μm_eV": 3.65, "onset_above_band_gap_eV": 0.17, "onset_of_direct_absorption_at_10_per_μm_eV": 4.32, "direct_absorption_at_589_nm_per_μm": 0, "efficiency_of_an_ideal_solar_cell_0.5_μm_thick_by_direct_absorption_percent": 0.8}, "structure": {"cell": {"a": 7.958, "c": 17.034}, "sites": [["K", "3a", 0, 0, 0], ["Bi", "3a", 0, 0, 0.4775], ["In", "3a", 0, 0, 0.2418], ["In", "3a", 0, 0, 0.758], ["Cl", "9b", -0.0031, 0.4032, 0.2174], ["Cl", "9b", 0.0861, 0.6834, 0.0403]], "relaxed_in": "r²SCAN+rVV10", "starting_structure": "a calculated one from the Alexandria database"}, "ground_state": {"method": "r²SCAN+rVV10", "program": "dft", "energy_above_hull_meV_per_atom": 129, "magnetic_order": "none"}, "notes_on_the_results": {"notes": ["Every transition is moved up by 0.51 eV, which makes the least direct gap 3.47 eV, as in HSE06. That is also its band gap.", "The transition across r²SCAN+rVV10's least direct gap, at the zone-boundary point k = (0, 0, 1.5), is forbidden or nearly so: its Kane energy 2|p|²/m is under 0.01 eV. The first transition at that point whose mean Kane energy is 1 eV or more lies 1.23 eV higher.", "The polarisations' onsets lie close together: their spread, from where one reaches 1 per μm to where all do, is 0.03 eV.", "Up to 10 eV, the mean ε₂, smoothed by 0.1 eV, has peaks of 8.2 at 5.6 eV and 8.1 at 6.3 eV.", "Spin–orbit coupling, which is left out, narrows the least direct gap by 0.61 eV, and may move the onsets by as much. A solar cell's efficiency could be far from this one.", "The remaining notes are on the crystal's structure and ground state.", "The crystal's relaxation moved far from the starting structure."]}, "run_times": {"this_property": ["HSE06 single point with band energies (10 atoms, 50 k-points, bands at 2 k-points): 44 s on 16 vCPUs (Intel Xeon).", "r²SCAN+rVV10 single point with independent-particle optics (10 atoms, 4×4×4 k-mesh, 101 bands, k·p interpolation between the k-points): 49 s on 4 vCPUs (Intel Xeon).", "r²SCAN+rVV10 single point with independent-particle optics (10 atoms, 4×4×4 k-mesh, 1 k-point for the optics, 23 empty bands): 37 s on 4 vCPUs (Intel Xeon).", "Together these used 17 vCPU-minutes."]}}